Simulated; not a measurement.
{"material": "Fm-3m ScB₁₂(111) on I4/mmm TaNi₂(110)", "family": "joints between two conductors", "design": {"substrate": "TaNi2", "film": "ScB12", "fit": 1}, "method": "One abrupt interface between two stoichiometric slabs in vacuum, at 0 K, with the film strained to the substrate. Indices are on the axes of each space group's standard setting. Each crystal was relaxed beforehand in r²SCAN+rVV10 in VASP. The learned potential PET-MAD ranked its faces and endings, and with D3 chose the arrangement, and but for magnetic metals and some other magnets set the film's thinning and inner displacements and each slab's far face, which DFT holds as they are. r²SCAN+rVV10 in our DFT code (PAW, 480 eV, dipole correction) relaxed up to 6 Å on each side of the interface, and the same atoms of each slab alone, for up to three pairs of endings. The values are those of the pair with the highest work of separation less the cost of its two cuts, which is the potential's less what the bare slabs gain in DFT. That pair's bare film is then compared, by its shape, with a table, made once beforehand, of the substrates that this library's calculations relaxed for the same cut of its face. Here the most like of them lies clearly above the lowest in a cell that tiles this one, of those with no more paired anions. So the film is also started from that lowest slab, strained to fit, and relaxed and run in the same way as the search's. It ends 0.37 J/m² lower, so the work of separation, the film's bare levels and the contact potential are that film's.", "check_against_measurements": {"summary": "The works were compared with published values for 30 pairs. The 6 pairs of solid elements, whose values rest on estimated surface energies, were 0.27 J/m² off (root mean square), but the 24 of a metal on a carbide, nitride or boride, mostly measured as liquid drops and then raised by 28% (the median by which the solid metals' calculated surface energies exceed their liquids' measured surface tensions), were 1.3 J/m² too high on average, and their differences hardly beat predicting none (1.15 against 1.26 J/m²). The work functions of 41 faces, nearly all of elements, were 0.31 eV off, and 0.11 eV too low on average. Works between other compounds, and the distance, are unchecked. About a fifth of the library was added after this comparison: most of its magnets, ordered alloys and semimetals, every crystal of over 24 atoms, and those with Pr, Nd or a noble gas.", "properties": {"work of separation": {"bar": "missed, with an error in a change of 1.18 J/m², against a bar of 0.45 and 1.44 for predicting no change", "least_change_taken_as_resolved": "1.45 J/m²"}, "contact potential": {"bar": "missed, with an error in a change of 0.41 eV, against a bar of 0.30 and 0.82 for predicting no change", "least_change_taken_as_resolved": "0.45 eV"}}}, "warnings": ["Nothing tests how far the two crystals would react in time, or whether this interface could be grown. Other faces, endings or oxygen contents can give very different values."], "caution": "Some of these results are doubtful; see the notes after them.", "substrate": {"formula": "TaNi2", "space_group": "I4/mmm", "lattice_lengths_A": [3.135, 3.135, 7.807], "face": "(110)", "cells_in_the_ending": 1, "outer_planes_before_relaxing": "TaNi₂, TaNi₂ at 2.2 Å", "on_the_relaxed_bare_face": "each element's outermost atom lies at a depth of 0.0 Å for Ta and 0.1 Å for Ni", "bare_work_function_eV": 4.91}, "film": {"formula": "ScB12", "space_group": "Fm-3m", "lattice_lengths_A": [7.398, 7.398, 7.398], "face": "(111)", "cells_in_the_ending": 1, "outer_planes_before_relaxing": "B₆, B₃ at 1.4 Å, Sc at 2.1 Å, B₃ at 2.8 Å", "on_the_relaxed_bare_face": "each element's outermost atom lies at a depth of 0.0 Å for B and 2.5 Å for Sc", "note": "The lattice lengths are the unstrained crystal's, and the bare levels the strained film's.", "bare_work_function_eV": 5.72}, "fit": "3 cells of ScB₁₂(111) on 4 of TaNi₂(110), with [11-2] along [1-10], in 69.2 Å² and 189 atoms; the film is strained by −0.5% and −2.1% in the plane and +0.3% along its normal", "values": {"work_of_separation_J_per_m2": 5.31, "shortest_distance_across_A": 2.03, "contact_potential_eV": 0.82}, "standard_errors": {}, "definitions": {"work_of_separation_J_per_m2": "The energy to part the interface into two relaxed slabs, with the film still strained.", "shortest_distance_across_A": "The shortest distance between an atom of the substrate and one of the film.", "contact_potential_eV": "The film's work function less the substrate's, on the bare faces that join."}, "search": ["the learned potential PET-MAD, with D3's dispersion, relaxed 32 placings of 2 pairs of endings, and has a work of separation of 5.78 J/m² for this one, against its own bare slabs", "TaNi₂ ends, before relaxing and in one cell of its face, in TaNi₂, TaNi₂ at 2.2 Å", "ScB₁₂ ends, before relaxing and in one cell of its face, in B₆, B₃ at 1.4 Å, Sc at 2.1 Å, B₃ at 2.8 Å"], "other_endings": ["with ScB₁₂ ending in B₃, Sc at 0.7 Å, B₃ at 1.4 Å, B₆ at 2.8 Å, the search's own cells rank 0.85 J/m² behind in the same DFT, and that pair was taken no further"], "bonding": "shortest distance across 2.03 Å (B–Ni, the film's atom first); contacts within 1.17 times their covalent radii and 0.7 Å of both atoms' shortest: B–Ni 26.0 per nm² at 2.03–2.34 Å, B–Ta 26.0 per nm² at 2.33–2.73 Å", "structure": {"cell_A": [[8.867, 0.0, 0.0], [-4.433, 7.807, 0.0], [0.0, 0.0, 38.4]], "symbols": "Ta Ni Ni Ta Ni Ni Ta Ni Ni Ta Ni Ni Ta Ni Ni Ta Ni Ni Ta Ni Ni Ta Ni Ni Ta Ni Ni Ta Ni Ni Ta Ni Ni Ta Ni Ni Ta Ni Ni Ta Ni Ni Ta Ni Ni Ta Ni Ni Ta Ni Ni Ta Ni Ni Ta Ni Ni Ta Ni Ni Ta Ni Ni Ta Ni Ni Ta Ni Ni Ta Ni Ni B B B Sc B B B B B B B B B B B B Sc B B B B B B B B B B B B Sc B B B B B B B B B B B B Sc B B B B B B B B B B B B Sc B B B B B B B B B B B B Sc B B B B B B B B B B B B Sc B B B B B B B B B B B B Sc B B B B B B B B B B B B Sc B B B B B B B B B", "substrate_atoms": 72, "positions_from_the_learned_potential_A": [[2.21, 0.0, 7.13], [2.22, 2.62, 7.19], [-0.0, 1.28, 7.19], [4.43, 7.81, 9.32], [-0.01, 2.62, 9.29], [2.2, 1.28, 9.3], [2.22, 0.0, 11.52], [2.22, 2.6, 11.52], [-0.0, 1.3, 11.52], [0.04, 0.0, 13.73], [0.07, 2.6, 13.71], [2.29, 1.29, 13.73], [-2.25, 7.77, 15.94], [2.11, 2.6, 15.91], [-0.09, 1.27, 15.92], [-4.16, 7.8, 18.3], [0.34, 2.55, 17.96], [2.56, 1.32, 17.97], [-0.0, 3.9, 7.13], [-0.0, 6.53, 7.19], [-2.22, 5.18, 7.19], [6.64, 3.9, 9.32], [-2.23, 6.53, 9.29], [-0.01, 5.18, 9.3], [0.0, 3.9, 11.52], [0.0, 6.51, 11.52], [-2.22, 5.2, 11.52], [-2.18, 3.9, 13.76], [-2.15, 6.49, 13.76], [0.07, 5.21, 13.7], [-0.03, 3.9, 15.87], [-0.09, 6.54, 15.92], [-2.28, 5.2, 16.05], [-1.92, 3.91, 18.34], [-1.92, 6.52, 18.3], [0.34, 5.26, 17.95], [6.65, 0.0, 7.13], [6.65, 2.62, 7.19], [4.43, 1.28, 7.19], [-0.01, 7.81, 9.32], [4.42, 2.62, 9.29], [6.64, 1.28, 9.3], [6.65, 0.0, 11.52], [6.65, 2.6, 11.52], [4.43, 1.3, 11.52], [0.04, 7.81, 13.73], [4.5, 2.6, 13.7], [6.72, 1.32, 13.76], [6.62, 0.04, 15.93], [6.58, 2.61, 16.05], [4.32, 1.29, 15.94], [4.71, 0.01, 18.3], [4.79, 2.62, 17.95], [6.95, 1.3, 18.3], [4.43, 3.9, 7.13], [4.43, 6.53, 7.19], [2.22, 5.18, 7.19], [2.21, 3.9, 9.32], [2.2, 6.53, 9.29], [4.42, 5.18, 9.3], [4.43, 3.9, 11.52], [4.43, 6.51, 11.52], [2.22, 5.2, 11.52], [2.25, 3.9, 13.71], [2.29, 6.51, 13.73], [4.5, 5.21, 13.7], [4.4, 3.9, 15.85], [4.32, 6.52, 15.94], [2.11, 5.2, 15.91], [2.49, 3.9, 18.2], [2.56, 6.49, 17.97], [4.79, 5.2, 17.95], [-1.46, 5.68, 31.27], [-1.33, 7.27, 31.27], [-2.77, 6.58, 31.27], [1.07, 6.48, 30.52], [-0.94, 4.72, 30.03], [-0.82, 3.0, 30.01], [0.59, 3.97, 30.02], [5.51, 5.61, 28.59], [-1.92, 4.76, 28.57], [-3.32, 7.37, 28.55], [2.55, 0.41, 28.56], [-0.4, 5.63, 28.57], [-0.4, 7.3, 28.55], [0.08, 3.01, 27.13], [0.11, 4.77, 27.12], [-1.41, 3.92, 27.12], [-1.89, 6.5, 26.44], [0.56, 2.17, 25.75], [0.57, 5.61, 25.75], [6.51, 3.9, 25.75], [2.56, 0.42, 24.3], [-0.44, 7.38, 24.3], [-1.87, 4.77, 24.3], [-0.43, 5.62, 24.29], [1.07, 3.05, 24.3], [1.06, 4.73, 24.3], [1.63, 0.48, 22.84], [5.9, 4.81, 22.84], [0.07, 6.41, 22.84], [-0.27, 3.89, 22.33], [-2.07, 7.52, 21.46], [-2.68, 5.85, 21.46], [-0.94, 6.15, 21.45], [-0.41, 5.74, 19.8], [1.04, 4.76, 19.9], [-0.4, 2.06, 19.81], [1.04, 3.04, 19.91], [7.09, 3.0, 20.46], [-1.78, 4.8, 20.46], [7.41, 0.48, 31.27], [7.53, 2.06, 31.27], [6.1, 1.38, 31.27], [1.07, 1.27, 30.52], [3.49, 7.32, 30.03], [3.61, 5.6, 30.01], [5.03, 6.57, 30.02], [5.51, 0.41, 28.59], [2.51, 7.36, 28.57], [5.55, 2.16, 28.55], [6.98, 3.01, 28.56], [8.46, 0.42, 28.57], [-0.4, 2.1, 28.55], [4.52, 5.61, 27.13], [4.54, 7.37, 27.12], [3.02, 6.52, 27.12], [6.98, 1.29, 26.44], [5.0, 4.78, 25.75], [0.57, 0.41, 25.75], [2.07, 6.5, 25.75], [7.0, 3.02, 24.3], [-0.44, 2.17, 24.3], [2.57, 7.37, 24.3], [8.43, 0.42, 24.29], [5.5, 5.66, 24.3], [-3.37, 7.33, 24.3], [5.89, 2.98, 22.84], [1.63, 7.31, 22.84], [0.07, 1.39, 22.84], [3.94, 6.37, 22.33], [6.18, 1.95, 21.46], [6.79, 0.28, 21.46], [7.92, 1.65, 21.45], [8.36, 0.33, 20.45], [-3.42, 7.24, 20.44], [4.0, 4.75, 19.86], [5.56, 5.56, 19.83], [2.5, 5.62, 19.92], [2.43, 7.38, 19.81], [2.98, 3.08, 31.27], [3.1, 4.67, 31.27], [1.66, 3.98, 31.27], [5.5, 3.87, 30.52], [3.49, 2.12, 30.03], [3.61, 0.4, 30.01], [5.03, 1.36, 30.02], [1.08, 3.01, 28.59], [2.51, 2.16, 28.57], [1.12, 4.77, 28.55], [2.55, 5.61, 28.56], [4.03, 3.03, 28.57], [4.03, 4.7, 28.55], [4.52, 0.4, 27.13], [4.54, 2.17, 27.12], [3.02, 1.32, 27.12], [2.54, 3.9, 26.44], [0.56, 7.38, 25.75], [5.0, 3.01, 25.75], [2.07, 1.3, 25.75], [2.56, 5.62, 24.3], [4.0, 4.77, 24.3], [2.57, 2.17, 24.3], [4.0, 3.02, 24.29], [5.5, 0.45, 24.3], [5.5, 2.13, 24.3], [1.59, 5.57, 22.85], [1.59, 2.23, 22.85], [4.42, 3.9, 22.83], [3.94, 1.43, 22.32], [2.01, 4.79, 21.43], [2.02, 3.01, 21.43], [3.55, 3.9, 21.39], [4.0, 3.04, 19.85], [5.55, 2.24, 19.83], [-0.51, 7.46, 20.44], [5.45, 0.56, 20.43], [2.43, 0.42, 19.82], [2.5, 2.18, 19.93]], "relaxed_positions_A": [[2.21, 0.0, 7.13], [2.22, 2.62, 7.19], [-0.0, 1.28, 7.19], [4.43, 7.81, 9.32], [-0.01, 2.62, 9.29], [2.2, 1.28, 9.3], [2.22, 0.0, 11.52], [2.22, 2.6, 11.52], [0.0, 1.3, 11.52], [0.04, 0.0, 13.74], [0.04, 2.59, 13.72], [2.26, 1.29, 13.75], [-2.17, 7.76, 15.96], [2.25, 2.61, 15.94], [0.05, 1.27, 15.95], [-4.3, 7.82, 18.31], [0.15, 2.56, 18.02], [2.38, 1.3, 18.02], [-0.0, 3.9, 7.13], [-0.0, 6.53, 7.19], [-2.22, 5.18, 7.19], [6.64, 3.9, 9.32], [-2.23, 6.53, 9.29], [-0.01, 5.18, 9.3], [0.0, 3.9, 11.52], [0.0, 6.51, 11.52], [-2.22, 5.2, 11.52], [-2.18, 3.9, 13.77], [-2.17, 6.48, 13.76], [0.04, 5.21, 13.72], [0.06, 3.9, 15.91], [0.05, 6.53, 15.96], [-2.17, 5.19, 16.1], [-2.05, 3.9, 18.36], [-2.07, 6.52, 18.28], [0.16, 5.24, 18.02], [6.65, 0.0, 7.13], [6.65, 2.62, 7.19], [4.43, 1.28, 7.19], [-0.01, 7.81, 9.32], [4.42, 2.62, 9.29], [6.64, 1.28, 9.3], [6.65, 0.0, 11.52], [6.65, 2.6, 11.52], [4.43, 1.3, 11.52], [0.04, 7.8, 13.74], [4.47, 2.59, 13.72], [6.69, 1.32, 13.76], [6.7, 0.04, 15.96], [6.68, 2.62, 16.1], [4.44, 1.28, 15.97], [4.57, -0.02, 18.31], [4.66, 2.6, 18.01], [6.79, 1.28, 18.27], [4.43, 3.9, 7.13], [4.43, 6.53, 7.19], [2.22, 5.18, 7.19], [2.21, 3.9, 9.32], [2.2, 6.53, 9.29], [4.42, 5.18, 9.3], [4.43, 3.9, 11.52], [4.43, 6.51, 11.52], [2.22, 5.2, 11.52], [2.25, 3.9, 13.73], [2.26, 6.52, 13.75], [4.47, 5.21, 13.72], [4.48, 3.9, 15.89], [4.44, 6.52, 15.96], [2.25, 5.2, 15.93], [2.38, 3.9, 18.23], [2.37, 6.51, 18.02], [4.66, 5.21, 18.01], [-1.55, 5.69, 31.32], [-1.43, 7.28, 31.33], [-2.86, 6.6, 31.32], [0.98, 6.49, 30.58], [-1.03, 4.73, 30.08], [-0.92, 3.01, 30.06], [0.5, 3.98, 30.08], [5.42, 5.62, 28.65], [-2.02, 4.77, 28.63], [-3.41, 7.38, 28.6], [2.46, 0.42, 28.61], [-0.5, 5.64, 28.63], [-0.5, 7.31, 28.61], [-0.01, 3.02, 27.18], [0.02, 4.78, 27.17], [-1.51, 3.93, 27.18], [-1.98, 6.51, 26.49], [0.47, 2.18, 25.8], [0.47, 5.63, 25.8], [6.41, 3.91, 25.8], [2.47, 0.43, 24.36], [-0.53, 7.39, 24.35], [-1.96, 4.78, 24.35], [-0.53, 5.63, 24.35], [0.98, 3.06, 24.35], [0.97, 4.74, 24.35], [1.54, 0.5, 22.89], [5.79, 4.82, 22.9], [-0.02, 6.39, 22.89], [-0.34, 3.9, 22.36], [-2.18, 7.52, 21.51], [-2.78, 5.85, 21.51], [-1.05, 6.16, 21.51], [-0.53, 5.77, 19.86], [0.94, 4.76, 19.92], [-0.53, 2.03, 19.86], [0.94, 3.04, 19.91], [7.0, 3.0, 20.51], [-1.87, 4.79, 20.51], [7.32, 0.49, 31.32], [7.44, 2.07, 31.33], [6.0, 1.39, 31.32], [0.98, 1.28, 30.58], [3.4, 7.33, 30.08], [3.52, 5.61, 30.06], [4.93, 6.58, 30.08], [5.42, 0.42, 28.65], [2.42, 7.38, 28.63], [5.46, 2.17, 28.6], [6.89, 3.02, 28.61], [8.37, 0.43, 28.63], [-0.5, 2.11, 28.61], [4.42, 5.62, 27.18], [4.45, 7.38, 27.17], [2.93, 6.53, 27.18], [6.88, 1.3, 26.49], [4.9, 4.79, 25.8], [0.47, 0.42, 25.8], [1.98, 6.51, 25.8], [6.9, 3.03, 24.36], [-0.53, 2.18, 24.35], [2.47, 7.38, 24.35], [8.34, 0.43, 24.35], [5.41, 5.67, 24.35], [-3.46, 7.34, 24.35], [5.78, 2.98, 22.9], [1.54, 7.31, 22.9], [-0.02, 1.41, 22.89], [3.85, 6.39, 22.39], [6.09, 1.95, 21.52], [6.69, 0.28, 21.51], [7.82, 1.64, 21.51], [8.26, 0.31, 20.5], [-3.53, 7.22, 20.48], [3.91, 4.75, 19.87], [5.49, 5.57, 19.87], [2.42, 5.64, 19.93], [2.34, 7.4, 19.86], [2.88, 3.09, 31.32], [3.01, 4.68, 31.33], [1.57, 3.99, 31.32], [5.41, 3.89, 30.58], [3.4, 2.13, 30.08], [3.52, 0.41, 30.06], [4.93, 1.37, 30.08], [0.98, 3.02, 28.65], [2.42, 2.17, 28.63], [1.02, 4.78, 28.6], [2.46, 5.62, 28.61], [3.94, 3.04, 28.63], [3.94, 4.71, 28.61], [4.42, 0.41, 27.18], [4.45, 2.18, 27.17], [2.93, 1.33, 27.18], [2.45, 3.91, 26.49], [0.47, 7.39, 25.8], [4.91, 3.02, 25.8], [1.98, 1.31, 25.8], [2.47, 5.63, 24.36], [3.9, 4.78, 24.35], [2.47, 2.18, 24.35], [3.91, 3.03, 24.35], [5.41, 0.46, 24.35], [5.4, 2.14, 24.35], [1.51, 5.56, 22.89], [1.5, 2.25, 22.89], [4.31, 3.91, 22.87], [3.83, 1.44, 22.37], [1.92, 4.81, 21.44], [1.92, 3.01, 21.44], [3.46, 3.9, 21.41], [3.91, 3.05, 19.88], [5.48, 2.22, 19.87], [-0.61, 7.49, 20.5], [5.34, 0.58, 20.49], [2.34, 0.4, 19.86], [2.41, 2.16, 19.94]], "largest_force_eV_per_A": 0.064}, "notes_on_the_results": {"warnings": ["ScB₁₂ has few states at its Fermi level, which its faces, strain or doping can therefore move, and it's calculated without spin–orbit coupling.", "Alone, the slab of ScB₁₂ has rearranged, moving an atom of B by 1.4 Å. Its bare levels are that slab's, and the work is measured against it.", "The joined cell is the search's own, and wasn't started again from the lower bare film, so it may not be the lowest. A lower one would have a higher work, and could have another line-up and dipole.", "The comparison with measurements had each search's own bare slabs and joined cell, so it doesn't test a work that is found this way."]}, "run_times": ["structure search with the learned potential PET-MAD and D3 (189 atoms): 368 s on 16 vCPUs (Intel Xeon).", "r²SCAN+rVV10 relaxation of a slab in our DFT code, 5 runs (72 to 189 atoms): 36 to 447 s each on 16 vCPUs (AMD EPYC, Intel Xeon).", "r²SCAN+rVV10 single point of a slab in our DFT code, 2 runs (189 atoms): 479 to 905 s each on 60 vCPUs (AMD EPYC, Intel Xeon).", "r²SCAN+rVV10 single point of a slab in our DFT code, 3 runs (72 to 117 atoms): 146 to 290 s each on 16 vCPUs (Intel Xeon).", "r²SCAN+rVV10 relaxation of the film that starts from the table's slab in our DFT code (117 atoms): 95 s on 16 vCPUs (Intel Xeon).", "r²SCAN+rVV10 single point of the film that starts from the table's slab in our DFT code (117 atoms): 235 s on 16 vCPUs (Intel Xeon)."]}